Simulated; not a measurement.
{"material": "amorphous Ti₅₄Si₄₆ oxide", "family": "optical oxide films and glasses", "design": {"base": "Ti", "second": "Si", "second_percent": 46, "third": null, "third_percent": 0, "fourth": null, "fourth_percent": 0}, "nominal_atomic_percent": {"O": 66.67, "Si": 15.33, "Ti": 18.0}, "method": "One cell of this glass, which learned potentials quenched from the melt and DFT then relaxed. One cell's values scatter about the glass's. Springs kept the hot anions from pairing. So fast a quench leaves more disorder than a real glass has, and the composition may really crystallise or unmix. VASP then calculated the cells in r²SCAN+rVV10 at one k-point, without spin. A cell counts as relaxed if no force is over 0.15 eV/Å. A learned potential proposes how the ions follow a strain or a field, and directions in which it slides are pinned. That can leave one cell's modulus a fifth too high. The moduli are Voigt's averages, an upper bound. Neighbours are counted within 1.32 times the cation's usual distance to its three nearest anions, and their means are over the cations. The mean bond length averages each kind of bond's median. The formation energy is from the elements' crystals and molecules, whose runs had their own cutoff and k-meshes, with no correction. The electrons' responses are plain r²SCAN's. The spectrum is of independent electrons on a finer mesh, with the empty bands raised by HSE06's shift. Tauc's line is fitted where α is 30,000 to 200,000 per cm, and no gap is given where it ends well below the cells' lowest transitions. The index is at 633 nm, from ε∞ in a finite field, with that spectrum's dispersion.", "check_against_measurements": {"summary": "Against measurements on dense films and bulk glasses of oxides and oxynitrides, this method's mean error, and its root-mean-square error in a change, were: density 1% low and 5% (45 cases); Young's modulus 18% low and 21% (29 cases); index 1% high and 3% (34 cases); dielectric constant κ 3% low and 37% (76 cases); Tauc gap 13% low and 23% (31 cases, and 1 with no value). Over amorphous materials of all sorts, they were 1% high and 2% for 50 bond lengths, and 1% high and 13% for 53 coordination numbers. No formation energy or thermal conductivity was compared.", "properties": {"density": {"bar": "met", "least_change_taken_as_resolved": "12%"}, "Young's modulus": {"bar": "missed, with an error in a change of 21% (23% among films), against a bar of 11% and 64% for predicting no change", "least_change_taken_as_resolved": "26%"}, "refractive index": {"bar": "missed, with an error in a change of 4.1% among films, against a bar of 3.5% and 19% for predicting no change", "least_change_taken_as_resolved": "7%"}, "dielectric constant κ": {"bar": "missed, with an error in a change of 37% (45% among films), against a bar of 15% and 90% for predicting no change", "least_change_taken_as_resolved": "57%"}, "Tauc gap": {"bar": "missed, with an error in a change of 23%, against a bar of 9% and 39% for predicting no change", "least_change_taken_as_resolved": "26%"}, "mean bond length": {"bar": "missed, with an error in a change of 2.7% among films, against a bar of 2% and 22% for predicting no change", "least_change_taken_as_resolved": "4%"}, "mean coordination number": {"bar": "missed, with an error in a change of 13% (15% among films), against a bar of 10% and 69% for predicting no change", "least_change_taken_as_resolved": "17%"}}}, "atoms_in_the_cell": {"O": 66, "Si": 15, "Ti": 18}, "density_g_per_cm3": 3.026, "youngs_modulus_gpa": 76.37, "mean_coordination": 4.636, "mean_bond_length_angstrom": 1.779, "formation_energy_ev_per_atom": -3.094, "static_dielectric_constant": 10.871, "refractive_index": 1.909, "tauc_gap_ev": 4.549, "bulk_modulus_gpa": 55.095, "shear_modulus_gpa": 30.091, "electronic_dielectric_constant": 3.497, "hse06_gap_between_levels_at_gamma_ev": 4.512, "failures": [], "structure_from_the_learned_potential": {"cubic_cell_side_angstrom": 10.872, "positions_angstrom": {"O": [[6.693, 3.062, 2.237], [9.728, 6.59, 4.731], [4.892, 1.961, 3.893], [8.682, 10.178, 1.272], [0.88, 7.538, 2.183], [8.802, 0.568, 5.24], [7.943, 6.381, 9.037], [3.779, 5.178, 10.084], [0.297, 1.348, 5.126], [2.372, 3.119, 3.482], [4.574, 4.442, 4.207], [0.286, 10.436, 3.322], [6.971, 0.596, 3.436], [5.512, 9.873, 0.211], [1.96, 3.382, 10.41], [5.354, 5.632, 1.452], [5.815, 2.031, 6.556], [5.081, 7.328, 10.347], [10.125, 7.226, 10.632], [6.892, 10.348, 6.638], [8.699, 9.916, 9.493], [7.062, 8.812, 2.927], [2.066, 4.837, 8.098], [3.305, 2.757, 5.888], [8.465, 1.372, 10.446], [5.417, 0.374, 8.725], [3.507, 9.18, 9.074], [10.608, 1.938, 8.923], [6.896, 4.433, 7.6], [0.438, 9.405, 6.196], [3.129, 9.048, 2.633], [10.803, 0.159, 0.04], [1.439, 5.686, 5.451], [10.027, 2.088, 2.972], [7.976, 1.661, 8.063], [8.988, 9.167, 4.549], [1.504, 1.82, 1.555], [6.905, 8.098, 5.317], [4.699, 7.197, 4.084], [0.832, 4.813, 1.758], [1.441, 7.314, 7.596], [0.961, 9.631, 8.76], [10.359, 2.902, 0.426], [6.422, 8.915, 8.78], [4.118, 0.568, 1.641], [5.547, 1.987, 10.762], [9.087, 7.659, 2.246], [9.85, 8.084, 7.938], [7.447, 8.14, 0.243], [3.982, 3.556, 1.359], [9.216, 3.098, 6.457], [3.599, 0.083, 6.942], [1.957, 8.979, 0.275], [7.476, 2.864, 4.677], [3.791, 2.921, 8.622], [2.603, 0.494, 10.114], [5.211, 9.812, 4.514], [4.537, 8.258, 6.54], [7.153, 5.92, 3.775], [3.104, 6.805, 1.191], [10.529, 5.335, 6.929], [2.631, 0.501, 4.003], [8.81, 3.864, 9.287], [6.528, 4.508, 10.282], [10.348, 4.128, 4.292], [9.182, 5.153, 1.715]], "Si": [[4.312, 6.221, 0.314], [8.032, 8.771, 1.665], [2.896, 4.087, 9.27], [10.671, 5.381, 5.265], [0.479, 8.62, 7.596], [3.736, 3.059, 4.373], [6.506, 2.134, 3.565], [9.219, 10.839, 10.774], [6.049, 8.578, 10.32], [2.262, 8.139, 1.619], [7.522, 4.824, 9.058], [1.238, 5.784, 7.105], [2.176, 9.808, 9.796], [9.049, 2.283, 9.191], [5.285, 8.283, 5.123]], "Ti": [[4.17, 1.834, 7.19], [8.901, 7.839, 9.423], [5.746, 3.54, 0.75], [0.708, 1.817, 10.511], [2.246, 3.508, 1.609], [8.237, 7.386, 4.091], [3.961, 10.563, 3.224], [7.148, 10.757, 8.313], [10.426, 6.526, 1.416], [5.441, 5.749, 3.339], [9.594, 2.362, 4.87], [10.179, 3.722, 2.04], [10.38, 10.355, 4.97], [7.371, 10.167, 4.699], [4.513, 0.529, 10.776], [4.563, 9.67, 7.714], [7.384, 2.976, 6.647], [1.022, 1.192, 3.335]]}}, "structure_relaxed_by_dft": {"cubic_cell_side_angstrom": 10.868, "positions_angstrom": {"O": [[6.714, 3.051, 2.212], [9.736, 6.576, 4.727], [4.9, 1.954, 3.869], [8.681, 10.166, 1.289], [0.873, 7.514, 2.222], [8.809, 0.568, 5.212], [7.913, 6.394, 9.027], [3.757, 5.193, 10.094], [0.301, 1.337, 5.084], [2.413, 3.164, 3.469], [4.632, 4.428, 4.245], [0.27, 10.406, 3.292], [6.965, 0.577, 3.401], [5.547, 9.899, 0.23], [1.957, 3.378, 10.385], [5.34, 5.612, 1.455], [5.821, 1.994, 6.536], [5.086, 7.34, 10.359], [10.119, 7.228, 10.64], [6.944, 10.345, 6.618], [8.686, 9.922, 9.502], [7.032, 8.791, 2.926], [2.099, 4.831, 8.078], [3.315, 2.73, 5.891], [8.459, 1.389, 10.477], [5.403, 0.377, 8.685], [3.504, 9.233, 9.172], [10.589, 1.923, 8.915], [6.897, 4.431, 7.558], [0.425, 9.42, 6.203], [3.12, 9.052, 2.674], [10.796, 0.168, 0.049], [1.456, 5.68, 5.439], [10.005, 2.079, 2.949], [7.958, 1.663, 8.085], [8.973, 9.164, 4.519], [1.473, 1.863, 1.555], [6.909, 8.091, 5.32], [4.695, 7.194, 4.098], [0.841, 4.814, 1.733], [1.441, 7.315, 7.589], [0.949, 9.618, 8.774], [10.352, 2.921, 0.381], [6.403, 8.93, 8.781], [4.068, 0.562, 1.619], [5.59, 1.942, 10.76], [9.068, 7.643, 2.257], [9.836, 8.083, 7.938], [7.453, 8.137, 0.24], [4.006, 3.504, 1.325], [9.211, 3.077, 6.45], [3.572, 0.072, 6.956], [1.911, 9.02, 0.338], [7.482, 2.843, 4.659], [3.832, 2.917, 8.637], [2.529, 0.542, 10.121], [5.217, 9.815, 4.537], [4.554, 8.262, 6.574], [7.155, 5.913, 3.761], [3.106, 6.837, 1.197], [10.543, 5.324, 6.931], [2.63, 0.536, 3.972], [8.79, 3.877, 9.282], [6.477, 4.508, 10.228], [10.373, 4.108, 4.297], [9.184, 5.139, 1.714]], "Si": [[4.31, 6.231, 0.325], [8.02, 8.762, 1.674], [2.913, 4.085, 9.261], [10.682, 5.37, 5.265], [0.47, 8.616, 7.597], [3.762, 3.058, 4.381], [6.516, 2.122, 3.537], [9.206, 10.843, 10.789], [6.05, 8.593, 10.329], [2.245, 8.147, 1.658], [7.499, 4.832, 9.026], [1.26, 5.779, 7.093], [2.128, 9.832, 9.844], [9.035, 2.294, 9.211], [5.284, 8.278, 5.142]], "Ti": [[4.183, 1.813, 7.199], [8.898, 7.83, 9.432], [5.761, 3.522, 0.731], [0.732, 1.807, 10.471], [2.266, 3.522, 1.614], [8.238, 7.366, 4.09], [3.965, 10.571, 3.225], [7.153, 10.749, 8.292], [10.414, 6.523, 1.432], [5.439, 5.75, 3.341], [9.592, 2.365, 4.851], [10.195, 3.697, 1.997], [10.365, 10.349, 4.955], [7.36, 10.153, 4.674], [4.505, 0.532, 10.759], [4.525, 9.664, 7.757], [7.383, 2.954, 6.633], [1.0, 1.165, 3.307]]}}, "run_times": ["melt and quench on the learned potential PET-MAD-S 1.6 (with VASP's single points, to correct its pressure), 6 runs (99 to 102 atoms): 6,993 to 8,351 s each on 4 vCPUs (AMD EPYC).", "r²SCAN+rVV10 relaxation in VASP, 6 runs (99 to 102 atoms): 423 to 2,712 s each on 16 vCPUs (AMD EPYC, Intel Xeon).", "r²SCAN response to a field in VASP, 4 runs (99 to 102 atoms): 968 to 2,473 s each on 16 vCPUs (AMD EPYC, Intel Xeon).", "r²SCAN response to a field in VASP (again, by damped steps, as the Born charges had missed their sum rule) (99 atoms): 2,591 s on 16 vCPUs (AMD EPYC).", "r²SCAN+rVV10 force constants in VASP, 4 runs (99 to 102 atoms): 615 to 2,244 s each on 16 vCPUs (AMD EPYC, Intel Xeon).", "r²SCAN+rVV10 elastic constants in VASP, with no result: 1,376 s on 16 vCPUs (AMD EPYC).", "HSE06 levels in VASP, 4 runs (99 to 102 atoms): 164 to 262 s each on 16 vCPUs (AMD EPYC, Intel Xeon).", "r²SCAN optical spectrum in VASP, 4 runs (99 to 102 atoms): 568 to 1,142 s each on 16 vCPUs (AMD EPYC, Intel Xeon).", "r²SCAN+rVV10 elastic constants in VASP, 5 runs (99 to 102 atoms): 945 to 2,068 s each on 16 vCPUs (AMD EPYC, Intel Xeon)."]}